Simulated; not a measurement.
{"formula": "InSiS3", "space_group": "P-31m", "property": "quasiparticle band gap", "method": {"name": "G₀W₀ from r²SCAN, without phonons or spin–orbit coupling, but for the values that name the coupling", "program": "dft", "known_error": "In our tests on 16 semiconductors with heavy atoms, none an oxide, G₀W₀ from r²SCAN missed the measured band gap by 0.2 eV on average without spin–orbit coupling, and by 0.13 with it."}, "notes": ["Those differ slightly, which adds to the error of any difference between the runs, and can by itself fail a check.", "For the gap with spin–orbit coupling, each band edge is moved as the coupling moves it in r²SCAN.", "The DFT code gives the quasiparticle levels, and our own scripts extrapolate them in plane waves and k-points and interpolate them onto a denser mesh of k-points.", "Coordinates of k are in the reciprocal axes of the conventional cell."], "values": {"band_gap_eV": 2.42, "gap_type": "indirect", "valence_top_at": "near k = (0.35, 0.25, 0.17)", "conduction_bottom_at": "Γ", "least_direct_gap_eV": 3.24, "least_direct_gap_at": "Γ", "numerical_error_eV": 0.07, "quasiparticle_weight_at_valence_top": 0.77, "quasiparticle_weight_at_conduction_bottom": 0.8, "gap_between_the_same_states_in_r²SCAN_eV": 1.65, "gap_between_the_same_states_with_bare_exchange_eV": 7.6, "band_gap_with_spin_orbit_eV": 2.43, "least_direct_gap_with_spin_orbit_eV": 3.22}, "structure": {"cell": {"a": 6.209, "c": 6.546}, "sites": [["In", "2c", "1/3", "2/3", 0], ["Si", "2e", 0, 0, 0.1721], ["S", "6k", 0.3324, 0, 0.2568]], "relaxed_in": "r²SCAN+rVV10", "starting_structure": "a calculated one from the Alexandria database"}, "ground_state": {"method": "r²SCAN+rVV10", "program": "dft", "energy_above_hull_meV_per_atom": 0, "band_gap_eV": 1.62, "magnetic_order": "none"}, "notes_on_the_results": {"notes": ["G₀W₀ starts from r²SCAN without rVV10, whose gap on this structure is 1.65 eV.", "On 24 k-points, with the screening and the empty bands cut off at 100 eV, G₀W₀'s gap is an unconverged 2.37 eV. Extrapolating the mesh, from 12 and 24 points, changes that by +0.02 eV. Extrapolating the basis, by runs with harder PAW files and cutoffs of up to 260 eV on a coarser mesh, and by a remainder that is fitted to higher cutoffs in small cells, changes it by +0.04 eV. An edge lies between the mesh's points, where the correction is interpolated. The numerical error is about ±0.07 eV, mostly from the basis.", "Spin–orbit coupling changes r²SCAN's gap by under 0.02 eV."]}, "run_times": {"this_property": ["G₀W₀@r²SCAN quasiparticle energies with their ground state, 2 runs (10 atoms, 531 bands, 100 eV screening cutoff): 29 s (12 k-points) and 50 s (24 k-points) on 4 vCPUs (Intel Xeon).", "G₀W₀@r²SCAN quasiparticle energies with their ground state (10 atoms, 3 k-points, 531 bands, 100 eV screening cutoff): 14 s on 4 vCPUs (AMD EPYC).", "G₀W₀@r²SCAN quasiparticle energies with their ground state, 3 runs (10 atoms, 3 k-points): from 51 s (577 bands, 105 eV screening cutoff) to 11 min (2,123 bands, 260 eV screening cutoff) on 4 vCPUs (AMD EPYC), summing to 14 min.", "r²SCAN+rVV10 single point with band energies (10 atoms, 4×4×4 k-mesh, bands at 6 k-points): 6 s on 4 vCPUs (AMD EPYC 7R32).", "r²SCAN single point, 2 runs (10 atoms): 8 s (192 k-points) and 10 s (4×4×4 k-mesh) on 4 vCPUs.", "r²SCAN single point with band energies, 4 runs (10 atoms, 4×4×4 k-mesh): from 3 s (bands at 3 k-points) to 24 s (bands at 27 k-points) on 4 vCPUs, summing to 52 s.", "r²SCAN+SOC single point with band energies (10 atoms, 4×4×4 k-mesh, with a search for the band edges over many further k-points): 9 s on 16 vCPUs (Intel Xeon).", "r²SCAN+rVV10 single point with band energies (10 atoms, 4×4×4 k-mesh, bands at 3 k-points): 4 s on 4 vCPUs (AMD EPYC).", "Together these used 71 vCPU-minutes."]}}